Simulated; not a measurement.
{"formula": "BaZnF4", "space_group": "Cmc2_1", "property": "relaxed structure and ground state", "method": {"name": "BEEF-vdW", "program": "VASP 6.6.1", "in_general": "The crystal is relaxed with density functional theory in VASP, a plane-wave PAW code, using BEEF-vdW, a nonlocal van der Waals functional that was trained on molecules, solids and surfaces, with spin. DFT starts from a learned potential's guess (PET-MAD or PET-OMat) where that lies near the starting structure, and from the starting structure too where the guess goes far. A few collinear magnetic orders are tried wherever a moment survives, and the relaxation keeps the starting symmetry unless such an order lowers it. All this is at 0 K, for perfectly ordered crystals, without zero-point energy, spin–orbit coupling or a Hubbard U. VASP gives the energies, forces and stresses, and our own optimiser moves the atoms and the cell, with the stress corrected for the finite cutoff."}, "values": {"volume_Å3_per_atom": 16.04, "density_g_per_cm3": 4.81, "formation_energy_eV_per_atom": -3.251, "band_gap_eV": 4.81, "least_direct_gap_eV": 4.88, "magnetic_order": "none"}, "structure": {"cell": {"a": 4.283, "b": 15.022, "c": 5.985}, "sites": [["Ba", "4a", 0, 0.149, 0], ["Zn", "4a", 0, 0.414, 0.0416], ["F", "4a", 0, 0.0788, 0.5619], ["F", "4a", 0, 0.3019, 0.2375], ["F", "4a", 0, 0.3363, 0.7679], ["F", "4a", 0, 0.4697, 0.3746]], "relaxed_in": "BEEF-vdW", "starting_structure": "a measured one from the Crystallography Open Database", "before_relaxation": {"space_group": "Cmc2_1", "cell": {"a": 4.204, "b": 14.573, "c": 5.848}, "sites": [["Ba", "4a", 0, 0.1474, 0], ["Zn", "4a", 0, 0.413, 0.037], ["F", "4a", 0, 0.0807, 0.5455], ["F", "4a", 0, 0.3022, 0.2374], ["F", "4a", 0, 0.3336, 0.7662], ["F", "4a", 0, 0.4712, 0.3626]]}}, "measured": ["Measured at 290 K: a = 4.204 Å, b = 14.573 Å and c = 5.848 Å (Posse et al., Acta Crystallographica B, 2009; COD 2104455). The relaxed volume is 7.5% larger. In the measured cell, the relaxed fractional coordinates put every atom within 0.07 Å of its measured place."], "notes_on_the_results": {"notes": ["Relaxed BaZnF₄: space group Cmc2_1, 12 atoms in the primitive cell, 16.04 Å³ per atom, 4.81 g/cm³", "Neighbours: Ba has 11 F at 2.68 to 3.52 Å [2 more F at 4.11 Å]. Zn has 6 F at 2.01 to 2.16 Å [ZnF₆ octahedron, angles 78 to 97°]. F1 has 2 Zn at 2.15 Å (171° apart) and 3 Ba (1 at 2.83, 1 at 3.44 and 1 at 3.52 Å). F2 has 1 Zn at 2.05 Å and 3 Ba (1 at 2.70 and 2 at 2.76 Å). F3 has 1 Zn at 2.01 Å and 3 Ba (2 at 2.68 and 1 at 3.14 Å). F4 has 2 Zn at 2.01 and 2.16 Å (143° apart) and 2 Ba at 2.89 Å. The shortest Ba–Zn distance is 3.61 Å and Zn–Zn 3.95 Å.", "Formation energy: −3.251 eV per atom, from bcc Ba (space group Im-3m), hcp Zn (space group P6_3/mmc) and F₂ molecules.", "Magnetism: no moments survive from a start with parallel spins.", "Band gap (BEEF-vdW): 4.81 eV, indirect, from a point near k = (0.5, 0.25, 0.25) to Γ. The least direct gap is 4.88 eV, at Γ. Here k is in the reciprocal axes of the conventional cell."]}, "run_times": {"this_calculation": ["VASP, BEEF-vdW single point, 2 runs (12 atoms): 42 s (36 k-points, spin-polarised, light settings) and 67 s (135 k-points) on 16 vCPUs (Intel Xeon).", "The learned potential PET-OMat, finite-difference Hessian to precondition DFT's relaxation (12 atoms): 10 s on 4 vCPUs (Intel Xeon).", "VASP, BEEF-vdW relaxation (12 atoms, 36 k-points, 4 steps): 3.5 min on 16 vCPUs (AMD EPYC).", "VASP, BEEF-vdW single point with band energies (12 atoms, 48 k-points, bands at 102 k-points): 2.9 min on 16 vCPUs (AMD EPYC).", "Together these used 2.2 vCPU-hours."]}}